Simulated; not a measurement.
{"formula": "CsCaCl3", "space_group": "Pm-3m", "property": "relaxed structure and formation energy", "method": {"name": "r²SCAN+rVV10", "program": "dft", "known_error": "On compounds with a large volume per atom in our tests, it missed measured formation enthalpies by 0.06 eV per atom and volumes by 1.7% on average. Its competing phases and elements may have used any of our builds. Put on one zero, their energies agreed within 0.13 meV per atom in nine of ten, but about one magnetic run in fifty ended in another state."}, "notes": ["A learned potential took the relaxation's first steps, and DFT finished it. No distortion of lower symmetry was looked for, except any that an order of spins or orbitals brings, so the crystal may be unstable against one.", "The hull is built from a list of measured and predicted phases of these elements, in the same method. Most of those were relaxed by a learned potential and then loosely by DFT, which in a few left the potential's cell as it was.", "The formation energy is relative to bcc Cs, fcc Ca and Cl₂ molecules.", "The relaxed crystal is itself among the listed phases, one from the Materials Project.", "The gap of a halide in r²SCAN+rVV10 is typically 25 to 35% too narrow, by our tests."], "structure": {"cell": {"a": 5.367}, "sites": [["Cs", "1a", 0, 0, 0], ["Ca", "1b", 0.5, 0.5, 0.5], ["Cl", "3c", 0, 0.5, 0.5]], "relaxed_in": "r²SCAN+rVV10", "before_relaxation": {"source": "a calculated one from the Materials Project", "space_group": "Pm-3m", "cell": {"a": 5.418}, "sites": [["Cs", "1a", 0, 0, 0], ["Ca", "1b", 0.5, 0.5, 0.5], ["Cl", "3c", 0, 0.5, 0.5]]}}, "values": {"formation_energy_eV_per_atom": -2.691, "energy_above_hull_meV_per_atom": 0, "cohesive_energy_eV_per_atom": 4.08, "band_gap_eV": 6.11, "gap_is_direct": false, "least_direct_gap_eV": 6.32, "density_g_per_cm3": 3.0, "volume_Å3_per_atom": 30.91, "magnetic_order": "none", "dimensions_of_bonding": 3, "is_polar": false, "nearest_neighbours_Å": {"Ca–Cl": 2.68, "Cs–Cl": 3.79}, "neighbours": {"Cs": "12 Cl at 3.79 Å [CsCl₁₂ cuboctahedron]", "Ca": "6 Cl at 2.68 Å [CaCl₆ octahedron]", "Cl": "2 Ca at 2.68 Å (180° apart) and 4 Cs at 3.79 Å"}, "lowest_mixture_of_other_formulas": [{"formula": "Cs4Ca3Cl10", "space_group": "I4/mmm", "share_of_atoms": 0.85, "formation_energy_eV_per_atom": -2.649, "structure_is_from": "Alexandria"}, {"formula": "CaCl2", "space_group": "Pbca", "share_of_atoms": 0.15, "formation_energy_eV_per_atom": -2.808, "structure_is_by_analogy": true}], "energy_above_that_mixture_meV_per_atom": -19}, "measured": ["Measured: density 2.9 g/cm³."], "notes_on_the_results": {"notes": ["Through its 6 Cl, Ca shares corners with 6 Ca (Ca–Cl–Ca 180°). That count leaves out Cs.", "The CaCl₂ in the mixture lies 10 meV per atom below a measured form, which is in space group Pnnm (COD 1011280).", "Another structure of this formula, one from the Materials Project in space group I4/mcm, is level with the crystal, and has nearly the same volume.", "No moments survive from a start with parallel spins.", "The band gap is indirect, from R to Γ. The least direct gap lies at Γ."]}, "run_times": {"relaxation_and_ground_state": ["The learned potential PET-MAD, first guess at the structure, which DFT may not use (5 atoms): 10 s on 4 vCPUs (AMD EPYC).", "r²SCAN+rVV10 single point, 2 runs (5 atoms): 4 s (256 k-points) and 7 s (54 k-points, spin-polarised) on 4 vCPUs.", "r²SCAN+rVV10 relaxation (5 atoms, 54 k-points, 4 steps): 9 s on 4 vCPUs (Intel Xeon).", "r²SCAN+rVV10 single point with band energies, 2 runs (5 atoms, 54 k-points): 4 s (bands at 10 k-points) and 6 s (bands at 36 k-points) on 4 vCPUs (AMD EPYC).", "Together these used 2.7 vCPU-minutes."]}}